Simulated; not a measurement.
{"formula": "ZnW2O6", "space_group": "Cc", "property": "a calculation that gave no result", "of": {"calculation": "the vibrations' shifts with pressure"}, "method": {"name": "the vibrations' shifts with pressure, for the crystal as relaxed in r²SCAN+U (U = 3 eV on W)", "program": "dft"}, "notes": ["The remaining notes are on the crystal's structure and ground state.", "The gap in r²SCAN+U may be too narrow, but a U on Mo or W can also open a gap in a crystal that is really a metal.", "The magnetic orders were compared without spin–orbit coupling, which is strong on W, and can change which is lowest.", "r²SCAN+U can choose the wrong magnetic order, or give one to a crystal that really has none.", "A U can give moments to a compound with one d electron that really has none, as it does the metal SrVO₃, and VO₂, whose ions really pair.", "With a U, an order of the d orbitals can distort a crystal far more than it really does."], "structure": {"cell": {"a": 10.15, "b": 11.252, "c": 8.978, "beta": 123.74}, "sites": [["Zn", "4a", 0, 0.1228, 0], ["Zn", "4a", 0.0006, 0.3758, 0.501], ["W", "4a", 0.1022, 0.1296, 0.7409], ["W", "4a", 0.11, 0.3798, 0.2476], ["W", "4a", 0.3559, 0.1254, 0.2555], ["W", "4a", 0.3664, 0.3739, 0.7591], ["O", "4a", 0.0054, 0.4878, 0.3122], ["O", "4a", 0.0061, 0.2376, 0.8207], ["O", "4a", 0.1792, 0.2632, 0.6792], ["O", "4a", 0.1815, 0.2425, 0.1854], ["O", "4a", 0.1845, 0.4886, 0.6801], ["O", "4a", 0.1858, 0.005, 0.1901], ["O", "4a", 0.3085, 0.3733, 0.4961], ["O", "4a", 0.3125, 0.124, 0.0122], ["O", "4a", 0.42, 0.3743, 0.0023], ["O", "4a", 0.4261, 0.1222, 0.4923], ["O", "4a", 0.4917, 0.2391, 0.8108], ["O", "4a", 0.4958, 0.491, 0.3177]], "relaxed_in": "r²SCAN+U (U = 3 eV on W)", "starting_structure": "a calculated one from the Alexandria database"}, "ground_state": {"method": "r²SCAN+U", "program": "dft", "energy_above_hull_meV_per_atom": 105, "magnetic_order": "ferrimagnetic"}, "notes_on_the_results": {"notes": ["It was stopped before it finished.", "The remaining notes are on the crystal's structure and ground state.", "The crystal's relaxation began in space group Pmn2_1 with 18 atoms in the primitive cell, and didn't keep that symmetry."]}, "run_times": {"this_calculation": ["r²SCAN+U relaxation in a fixed cell, 7 runs (36 atoms, 100 k-points, spin-polarised): from 5.1 min (6 steps) to 12 min (5 steps) on 16 vCPUs, summing to 53 min.", "r²SCAN+U finite-difference Γ-point phonons with their ground state (36 atoms, 60 k-points, spin-polarised): 2.4 h on 16 vCPUs (Intel Xeon).", "r²SCAN+U finite-difference Γ-point phonons with their ground state, unfinished (36 atoms, 200 k-points, spin-polarised): 12 h on 16 vCPUs (Intel Xeon).", "Together these used 245 vCPU-hours."]}}